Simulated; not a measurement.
{"formula": "C14H10F6N6", "space_group": "C2/c", "property": "spin–orbit splittings at the band edges", "method": {"name": "r²SCAN with spin–orbit coupling", "program": "dft", "known_error": "In our tests on 11 semiconductors with no atom heavier than tellurium, r²SCAN's split-off energies were typically 5% under the measured ones (in Carrier and Wei, arXiv:cond-mat/0403409), while its gaps are usually too narrow, and its spin splittings have had only one test against measurement (Sakano et al., arXiv:1205.3005)."}, "notes": ["The bands, and so the gap, were made self-consistent with spin–orbit coupling, with no atom moved.", "The crystal has an inversion, which with time reversal keeps every level twofold, so no band's spins are split.", "The remaining notes are on the crystal's structure and ground state.", "In a crystal of molecules, the gap in r²SCAN+rVV10 was typically 35 to 45% narrower than by G₀W₀ in our tests."], "structure": {"cell": {"a": 8.263, "b": 15.722, "c": 10.822, "beta": 98.31}, "sites": [["C", "4e", 0, 0.0442, 0.25], ["C", "4e", 0, 0.2138, 0.25], ["C", "8f", 0.0757, 0.0918, 0.3498], ["C", "8f", 0.1052, 0.3691, 0.9389], ["C", "8f", 0.1516, 0.1605, 0.624], ["C", "8f", 0.1896, 0.4529, 0.9556], ["C", "8f", 0.1943, 0.4826, 0.3663], ["C", "8f", 0.2084, 0.0801, 0.5731], ["H", "4e", 0, 0.2829, 0.25], ["H", "4e", 0, 0.9758, 0.25], ["H", "8f", 0.0204, 0.1694, 0.596], ["H", "8f", 0.1425, 0.4824, 0.269], ["H", "8f", 0.1777, 0.1579, 0.7257], ["H", "8f", 0.2131, 0.2159, 0.5916], ["N", "8f", 0.0756, 0.1762, 0.3522], ["N", "8f", 0.1622, 0.0501, 0.4538], ["N", "8f", 0.2233, 0.0282, 0.9356], ["F", "8f", 0.0459, 0.3772, 0.6264], ["F", "8f", 0.0896, 0.3322, 0.048], ["F", "8f", 0.1867, 0.3138, 0.8746]], "relaxed_in": "r²SCAN+rVV10", "starting_structure": "a measured one from the Crystallography Open Database"}, "values": {"r²SCAN_gap_without_the_coupling_eV": 3.43, "r²SCAN_gap_with_the_coupling_eV": 3.43, "valence_top_at": "Γ", "conduction_bottom_at": "Γ", "valence_spin_splitting_meV": 0, "valence_spin_splitting_coefficient_α_eV_Å": 0, "conduction_spin_splitting_meV": 0, "conduction_spin_splitting_coefficient_α_eV_Å": 0}, "ground_state": {"method": "r²SCAN+rVV10", "program": "dft", "energy_above_hull_meV_per_atom": 297, "magnetic_order": "none"}, "notes_on_the_results": {"notes": ["Without the coupling, neither edge is a threefold level that lies clear of the other bands, so no split-off energy is given.", "The remaining notes are on the crystal's structure and ground state.", "Its volume ends 7% smaller than in the measured structure from which it began. The calculation leaves out thermal and zero-point expansion."]}, "run_times": {"this_property": ["r²SCAN single point, 2 runs (72 atoms): 13 s (18 k-points) and 22 s (60 k-points) on 16 vCPUs (Intel Xeon).", "r²SCAN single point with band energies, 2 runs (72 atoms, 18 k-points): 16 s (bands at 19 k-points) and 42 s (bands at 62 k-points) on 16 vCPUs (Intel Xeon).", "r²SCAN+SOC single point with band energies (72 atoms, 18 k-points, with a search for the band edges over many further k-points): 34 s on 16 vCPUs (Intel Xeon).", "Together these used 34 vCPU-minutes."]}}